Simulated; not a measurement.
{"formula": "Ga3Pu(BO3)4", "space_group": "C2", "property": "relaxed structure and formation energy", "method": {"name": "r²SCAN", "program": "dft", "known_error": "On compounds of Pa to Cm in our tests, with or without rVV10, it missed over 50 measured formation enthalpies by 0.07 to 0.08 eV per atom and 147 volumes by 2.2% on average."}, "notes": ["A learned potential took the relaxation's first steps, and DFT finished it. No distortion of lower symmetry was looked for, except any that an order of spins or orbitals brings, so the crystal may be unstable against one.", "The values with spin–orbit coupling rest on a further run, with no atom moved and the spins started along c. All the others leave it out. With Pa to Cm we haven't tested the coupling's effect on the formation energy against measurement, and it can differ much between functionals and between programs.", "The hull is built from a list of measured and predicted phases of these elements, in the same method. Most of those were relaxed by a learned potential and then loosely by DFT, which in a few left the potential's cell as it was.", "In our tests the cohesive energies of Th to Cm missed by up to 1 eV per atom.", "The density takes Pu's mass number as 244.", "A label such as Ga1 counts that element's sites, in the structure's order.", "Our list of phases has no other structure of this formula, so none was compared.", "A partly filled 5f shell has several states in r²SCAN, and a calculation can end in one that is up to 0.1 eV per atom above the lowest, with another gap and another ranking of the magnetic orders. An order of the 5f electrons can distort a crystal far more here than it really does: in our tests it strained a cubic one by 3.5%.", "The moments on plutonium are the spins alone, without the orbital moment, which opposes the spin and is usually as large or larger. The real moments on plutonium, and their order, may be quite different, or they may vanish. With five 5f electrons plutonium's real moment is about 1 μB at most, and with six it is zero, so a larger spin here doesn't mean a larger real moment.", "Plutonium has no stable isotope, so this crystal is radioactive.", "Whether the band gap is direct is left open, since the calculated cell, of 40 atoms, is nearly 2 copies of a smaller one, whose bands it folds together. r²SCAN puts the filled 5f levels of plutonium too high and the empty ones too low, so the real gap may be much wider than r²SCAN's, as it was by 1.5 to 2 eV in our tests of three dioxides.", "r²SCAN can choose the wrong magnetic order, or give one to a crystal that really has none."], "caution": "Some of these results are doubtful; see the notes after them.", "values": {"formation_energy_eV_per_atom": -2.535, "energy_above_hull_meV_per_atom": 9, "cohesive_energy_eV_per_atom": 6.07, "band_gap_eV": 1.02, "density_g_per_cm3": 5.84, "volume_Å3_per_atom": 9.79, "magnetic_order": "ferromagnetic", "kind_of_order_is_decided_in_this_method": false, "net_moment_μB_per_formula_unit": 5.0, "formation_energy_with_spin_orbit_eV_per_atom": -2.53, "dimensions_of_bonding": 3, "is_polar": true, "nearest_neighbours_Å": {"B–O": 1.36, "Ga–O": 1.92, "Pu–O": 2.37}, "neighbours": {"Ga1 and Ga2": "6 O at 1.92 to 2.03 Å [GaO₆ octahedron, angles 77 to 99°]", "Pu": "6 O (2 at 2.37, 2 at 2.40 and 2 at 2.43 Å) [distorted PuO₆ trigonal prism; 2 more O at 2.98 Å]", "B1, B2 and B3": "3 O at 1.36 to 1.39 Å", "O1, O2, O3 and O7": "1 B at 1.38 to 1.39 Å and 2 Ga at 1.99 to 2.03 Å", "O4, O5 and O6": "1 B at 1.36 to 1.37 Å, 1 Ga at 1.92 to 1.93 Å (B–O–Ga 132 to 136°) and 1 Pu at 2.37 to 2.43 Å"}, "shortest_distances_of_other_pairs_Å": {"Ga–Ga": 3.12, "Ga–Pu": 3.69}, "lowest_mixture_of_other_formulas": [{"formula": "GaBO3", "space_group": "R-3c", "share_of_atoms": 0.75, "formation_energy_eV_per_atom": -2.343, "structure_is_from": "the Materials Project"}, {"formula": "PuBO3", "space_group": "Cmcm", "share_of_atoms": 0.25, "formation_energy_eV_per_atom": -3.146, "structure_is_from": "OQMD"}], "energy_above_that_mixture_meV_per_atom": 9}, "structure": {"cell": {"a": 7.354, "b": 9.58, "c": 6.017, "beta": 112.47}, "sites": [["Ga", "2a", 0, 0, 0], ["Ga", "4c", 0.226, 0.3255, 0.559], ["Pu", "2a", 0, 0.5376, 0], ["B", "2b", 0, 0.0515, 0.5], ["B", "2b", 0, 0.6062, 0.5], ["B", "4c", 0.224, 0.2711, 0.0578], ["O", "2b", 0, 0.1959, 0.5], ["O", "2b", 0, 0.4614, 0.5], ["O", "4c", 0.0721, 0.9785, 0.3526], ["O", "4c", 0.09, 0.6729, 0.368], ["O", "4c", 0.1745, 0.3426, 0.2231], ["O", "4c", 0.2054, 0.1306, 0.0235], ["O", "4c", 0.2106, 0.8505, 0.0893]], "relaxed_in": "r²SCAN", "before_relaxation": {"source": "a calculated one from the Alexandria database", "space_group": "R32", "cell": {"a": 9.603, "c": 7.608}, "sites": [["Ga", "9d", 0.5513, 0, 0], ["Pu", "3a", 0, 0, 0], ["B", "3b", 0, 0, 0.5], ["B", "9e", 0.4454, 0, 0.5], ["O", "9e", 0.5906, 0, 0.5], ["O", "9e", 0.8549, 0, 0.5], ["O", "18f", 0.0272, 0.215, 0.1865]]}}, "notes_on_the_results": {"notes": ["The crystal's relaxation began in space group R32 with 20 atoms in the primitive cell, and didn't keep that symmetry.", "Through its 6 O, each Ga shares edges with 2 Ga, and corners with 2 Pu and 6 B. Through its 6 O, Pu shares corners with 6 Ga and 6 B. Through its 3 O, B1 shares corners with 6 Ga. Through their 3 O, B2 and B3 each share corners with 4 Ga and 2 Pu.", "The formation energy is relative to α-Ga, distorted δ-Pu (not its usual form, antiferromagnetic in r²SCAN, unlike the real metal), α-rhombohedral B and O₂ molecules.", "The magnetic order is undecided, since an order that lay near or below parallel spins in rougher runs has no final run on this structure.", "Its bands have no values with spin–orbit coupling, which may change them markedly. The further runs for the coupling were in a smaller cell, of 20 atoms, in which the one without the coupling has nearly the same energy per atom as the larger cell.", "The bands are those of the cell of 40 atoms that gives the energy. It is made of copies or near copies of a smaller one, of 20 atoms, but a fresh run in that ended 6.7 meV per atom higher, with a gap of 0.56 eV on its own k-mesh. Such a difference can come from another state of the electrons, from a slight distortion that is lost, or from the k-mesh.", "A further start on the same structure and k-points, with the DFT code's light search for a lower state, ended at the same energy. That search tries few states, and is no full test of this one's stability, so there may be a lower one, with other bands."]}, "run_times": {"relaxation_and_ground_state": ["The learned potential PET-OMat, first guess at the structure, which DFT may not use (20 atoms): 12 s on 4 vCPUs (AMD EPYC).", "r²SCAN single point, 3 runs (20 atoms, spin-polarised): from 55 s (54 k-points) to 92 s (160 k-points, light settings) on 4 vCPUs (Intel Xeon), summing to 3.5 min.", "r²SCAN single point, 14 runs (spin-polarised): from 30 s (20 atoms, 180 k-points, light settings) to 8.4 min (40 atoms, 96 k-points) on 16 vCPUs (Intel Xeon), summing to 37 min.", "r²SCAN relaxation, 4 runs (spin-polarised): from 75 s (20 atoms, 6×6×6 k-mesh, 2 steps) to 14 min (40 atoms, 24 k-points, 8 steps) on 16 vCPUs (Intel Xeon), summing to 30 min.", "r²SCAN relaxation, with its SCF unconverged, 2 runs (spin-polarised): 97 s (40 atoms, 24 k-points) and 4.7 min (20 atoms, 96 k-points) on 16 vCPUs (Intel Xeon).", "r²SCAN single point with band energies, 2 runs (spin-polarised): 63 s (20 atoms, 4×4×4 k-mesh, bands at 15 k-points) and 5.8 min (40 atoms, 96 k-points, bands at 78 k-points) on 16 vCPUs (Intel Xeon).", "r²SCAN single point with band energies (40 atoms, 96 k-points, bands at 31 k-points, spin-polarised): 47 min on 4 vCPUs (Intel Xeon).", "r²SCAN+SOC single point with band energies, 2 runs (20 atoms, 4×4×4 k-mesh): 7.4 min (bands at 15 k-points) and 23 min (with a search for the band edges over many further k-points) on 16 vCPUs (Intel Xeon).", "r²SCAN single point with a light search for a lower state (40 atoms, 96 k-points, spin-polarised): 7.2 min on 16 vCPUs (Intel Xeon).", "Together these used 35 vCPU-hours."]}}